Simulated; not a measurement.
{"formula": "CoAu5", "space_group": "P4/mmm", "property": "magnetic ground state among collinear orders", "method": {"name": "r²SCAN", "program": "dft", "known_error": "On metals of V to Ni other than oxides and halides in our tests, it told rightly whether a magnet has a net moment or is an antiferromagnet in 82 of 96, made strong magnets' net moments 14% too large on average, and gave moments to 13 of 22 that have no magnetic order. Its competing phases and elements may have used any of our builds. Put on one zero, their energies agreed within 0.13 meV per atom in nine of ten, but about one magnetic run in fifty ended in another state."}, "notes": ["The moments are spins alone, and a site's is that within a sphere whose radius is about 0.4 of its atom's shortest bond.", "The values with spin–orbit coupling rest on a further run, with no atom moved and the spins started along c. All the others leave it out.", "r²SCAN puts the magnetic metals Cr, Fe and Co too low in energy beside many of their compounds, so one that has been made can seem unstable, most of all where that element is among its competing phases.", "Plain r²SCAN's moments in the antiferromagnetic metals that we tested were about right where the measured ones are large, but 1 to 2 μB too high where those are about 2 μB or less. Plain r²SCAN also gives moments, small or large, to many metals that have no magnetic order."], "caution": "Some of these results are doubtful; see the notes after them.", "structure": {"cell": {"a": 2.866, "c": 12.143}, "sites": [["Co", "1a", 0, 0, 0], ["Au", "1d", 0.5, 0.5, 0.5], ["Au", "2g", 0, 0, 0.3252], ["Au", "2h", 0.5, 0.5, 0.1469]], "relaxed_in": "r²SCAN", "starting_structure": "a calculated one from the Alexandria database"}, "values": {"magnetic_order": "antiferromagnetic", "kind_of_order_is_decided_in_this_method": true, "net_moment_μB_per_formula_unit": 0.0, "site_moments_μB": {"Co": [2.15, -2.15]}, "with_spin_orbit": {"sizes_of_spin_moments_μB": {"Co": 2.16}}, "without_it_on_the_same_k_points": {"sizes_of_spin_moments_μB": {"Co": 2.16}}, "list_of_orders": [{"order": "the ground state's order (spins opposed in none of the Co–Co pairs at 2.89 Å, none at 4.08 Å and all at 11.95 Å)", "energy_meV_per_magnetic_atom": -44}, {"order": "parallel spins", "energy_meV_per_magnetic_atom": 0}, {"order": "spins opposed in half of the Co–Co pairs at 2.89 Å, half at 4.08 Å and none at 11.95 Å", "energy_meV_per_magnetic_atom": 37}, {"order": "spins opposed in all of the Co–Co pairs at 2.89 Å, none at 4.08 Å and none at 11.95 Å", "energy_meV_per_magnetic_atom": 37}]}, "ground_state": {"method": "r²SCAN", "program": "dft", "energy_above_hull_meV_per_atom": 65}, "notes_on_the_results": {"notes": ["By their coarse meshes of k-points, the list's energies can be several meV off.", "Spins are parallel out to 11.81 Å, and opposed in 1/3 of the Co–Co pairs at 12.15 Å and in all at 12.48 Å. The spins form alternating (001) layers, 12.1 Å apart.", "This is the lowest state found from nine collinear starts. The list's distances and energies, per Co, are from rougher runs with fewer k-points, on the structure relaxed from parallel spins. With the two compared states relaxed and with the full k-points, this state lies 6.4 meV per Co below parallel spins. The list leaves out further states, from +44 up.", "The list's differences are far larger than the final runs', so its states probably have other fillings of the orbitals, and those differences aren't couplings of the spins."]}}